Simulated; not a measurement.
{"formula": "Ca3Pd3Zn", "space_group": "Cmcm", "property": "plasma frequency and Fermi velocity", "method": {"name": "r²SCAN", "program": "The DFT code and BoltzTraP2 26.3.1", "known_error": "In our tests on 28 metals, its plasma frequencies missed the measured ones by 13% in the median and were mostly too high, most of all in the magnets Fe and FeSn, at 1.7 and 2.6 times the measured."}, "notes": ["BoltzTraP2 interpolated the bands from 836 irreducible k-points. The sums over the Fermi surface are at 300 K, without spin–orbit coupling. The plasma frequency is Drude's, unscreened. All electrons are taken to have one mean free path λ, which isn't calculated. Correlations that make electrons heavier are left out."], "structure": {"cell": {"a": 4.212, "b": 10.523, "c": 13.888}, "sites": [["Ca", "4c", 0, 0.0126, 0.25], ["Ca", "8f", 0, 0.2916, 0.1042], ["Pd", "4c", 0, 0.7202, 0.25], ["Pd", "8f", 0, 0.4218, 0.586], ["Zn", "4a", 0, 0, 0]], "relaxed_in": "r²SCAN", "starting_structure": "a calculated one from the Alexandria database"}, "values": {"plasma_frequency_eV": 3.73, "rms_fermi_velocity_1e5_m_per_s": 5.78, "resistivity_times_mean_free_path_1e-16_ohm_m2": 21.4, "lowest_plasma_frequency_eV": 3.37, "highest_plasma_frequency_eV": 4.22, "resistivity_times_mean_free_path_along_best_axis_1e-16_ohm_m2": 17.8, "resistivity_times_mean_free_path_along_worst_axis_1e-16_ohm_m2": 24.3}, "ground_state": {"method": "r²SCAN", "program": "dft", "energy_above_hull_meV_per_atom": 2, "magnetic_order": "none"}, "notes_on_the_results": {"notes": ["The plasma frequency is 4.22 eV along a, 3.54 along b and 3.37 along c, with a root mean square of 3.73. On their own k-mesh, these sums have 0.35 states per eV and atom at the Fermi level.", "The resistivity times λ is 17.8 × 10⁻¹⁶ Ω m² along a, 23.4 along b and 24.3 along c, with a harmonic mean of 21.4."]}, "run_times": {"this_property": ["r²SCAN single point with band energies, 7 runs (14 atoms, 160 k-points): from 16 s (bands at 60 k-points) to 44 s (bands at 836 k-points) on 16 vCPUs (AMD EPYC), summing to 3.7 min.", "BoltzTraP2, band interpolation and Boltzmann transport, 4 runs (14 atoms, 8 bands): from 4 s (60 irreducible k-points) to 6 s (836 irreducible k-points) on 4 vCPUs (Intel Xeon), summing to 19 s.", "Together these used 61 vCPU-minutes."]}}